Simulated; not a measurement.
{"formula": "Cu2GaAlS4", "space_group": "I-4", "property": "orbital make-up of the electronic states", "method": {"name": "r²SCAN, with Löwdin's projections of the states", "program": "our DFT code", "known_error": "In our tests on 61 crystals, our DFT code and VASP agreed within 0.05 eV on a centre and 1 point on a share nine times in ten, but another choice of orbitals often changes a share by 10 to 60% of itself, and typically moves a centre by 0.1 eV, or by 0.3 for an early metal's d and 0.7 for a metal's p."}, "notes": ["Our DFT code projects the states on free atoms' orbitals, made orthogonal by Löwdin's method, and our own script averages over energy, so counts and shares are approximate.", "A shell's centre is the mean energy of the middle 80% of its filled states, over all its element's atoms, and its marks are the means around their 10% and 90% points. Its count includes its share of the bonds, so a formally empty shell has one too.", "The shares of the highest filled and the lowest empty state are means over any states that are degenerate with them. Those within 0.3 eV can differ, since a flatter band nearby can outweigh that state.", "The remaining notes are on the crystal's structure and ground state.", "r²SCAN puts Cu's and Ag's filled d levels too high, so such a compound's gap is typically 0.6 to 1.1 eV too narrow, and can close."], "caution": "Some of these results are doubtful; see the notes after them.", "structure": {"cell": {"a": 5.308, "c": 10.49}, "sites": [["Cu", "2a", 0, 0, 0], ["Cu", "2c", 0, 0.5, 0.25], ["Ga", "2b", 0, 0, 0.5], ["Al", "2d", 0, 0.5, 0.75], ["S", "8g", 0.2465, 0.252, 0.626]], "relaxed_in": "r²SCAN", "starting_structure": "a calculated one from the Materials Project"}, "values": {"filled_shells": {"Cu 3d": {"electrons_per_atom": 9.8, "centre_eV": -1.67, "lower_mark_eV": -3.9, "upper_mark_eV": -0.6}, "Ga 4s": {"electrons_per_atom": 1.0, "centre_eV": -8.62, "lower_mark_eV": -14.7, "upper_mark_eV": -4.1}, "Ga 4p": {"electrons_per_atom": 1.7, "centre_eV": null, "lower_mark_eV": null, "upper_mark_eV": -2.4}, "Al 3p": {"electrons_per_atom": 1.6, "centre_eV": null, "lower_mark_eV": null, "upper_mark_eV": -2.4}, "S 3p": {"electrons_per_atom": 4.8, "centre_eV": -4.27, "lower_mark_eV": -6.6, "upper_mark_eV": -1.4}}, "shares_within_0.3_eV_of_the_valence_band_top_percent": {"Cu 3d": 55, "S 3p": 39, "Al 3p": 1, "Ga 4p": 1, "the rest": 3}, "shares_within_0.3_eV_of_the_conduction_band_bottom_percent": {"Ga 4s": 23, "S 3p": 15, "Cu 3d": 2, "Ga 4p": 1, "the rest": 59}, "shares_of_the_highest_filled_state_percent": {"Cu 3d": 53, "S 3p": 44, "the rest": 3}, "shares_of_the_lowest_empty_state_percent": {"Ga 4s": 23, "S 3p": 9, "Cu 3d": 1, "the rest": 67}}, "ground_state": {"method": "r²SCAN", "program": "our DFT code", "energy_above_hull_meV_per_atom": 1, "magnetic_order": "none"}, "notes_on_the_results": {"notes": ["Part of Ga 4p lies far down, among the s bands, which pull its lower mark down to −14.1 eV, and can pull its centre too, which comes out at −7.25 eV, so neither is given as a value.", "Part of Al 3p lies far down, among the s bands, which pull its lower mark down to −14.3 eV, and can pull its centre too, which comes out at −7.60 eV, so neither is given as a value.", "Energies are from the valence-band top, and states are counted down to −12 eV, or −17 for Ga 4s, Ga 4p, Al 3p and S 3p. A shell may have gaps between its marks, so its centre is a mean and needn't be a level. Weight in a distant band can pull a mark far out, and the centre too.", "The rest of the states lies in shells that aren't named, such as most elements' outer s, or in no orbital, as between the atoms. At the conduction-band bottom it is so large that the named shells are a poor description. Most metals' empty p shells aren't projected on, so their neighbours' counts and shares take in part of that weight."]}, "run_times": {"this_property": ["Our DFT code, r²SCAN single point with density of states (8 atoms, 6×6×6 k-mesh, 12×12×12 k-mesh for the density of states): 9 s on 16 vCPUs (AMD EPYC)."]}}